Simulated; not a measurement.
{"formula": "AlSb", "space_group": "P4_2/mnm", "property": "lattice thermal conductivity", "of": {"temperature_K": 600}, "method": {"name": "the phonons' Boltzmann equation with three-phonon, four-phonon and isotope scattering, and wave-like tunnelling between branches, on forces from r²SCAN+rVV10", "program": "The DFT code, phono3py 4.13 and FourPhonon 1.3, with our own scripts for the force constants", "known_error": "In our test of r²SCAN near 300 K on 44 crystals that are bonded in three dimensions, it lay typically 13% above single crystals' measured values and 50% above polycrystals', and one in ten was off by a factor of 2."}, "notes": ["The conductivity is a mean over directions, for the perfect lattice as it is at 0 K, whether or not that survives to this temperature.", "The force constants were fitted to the forces in 90 randomly displaced supercells, with Born charges found by perturbation theory with r²SCAN.", "The strongest bonds set the cubic forces' share, which says little of a loosely held atom.", "The carriers' medians are weighted by the heat that each mode carries, and that of the free path needn't be the product of the other two. These medians follow whichever modes still carry the heat, so more scattering can raise them.", "Branches are counted from the lowest at each wavevector.", "The phonons' mesh has 1,377 wavevectors, and a listed mode's share of the heat is that of all its equivalent wavevectors together. The modes nearest Γ also stand for the longer waves that the mesh misses, so their shares, and those of the lowest frequencies, depend on the mesh. The four-phonon rates are sampled at random, so the lifetime and share of a mode that is scattered mostly that way can be far off.", "Tunnelling between branches is in the conductivity, and is left out of the shares of the heat and of the medians.", "The grains' walls are taken to scatter every phonon. The values by axis within one grain include tunnelling.", "Wavevectors q are in the reciprocal axes of the conventional cell.", "The values leave out spin–orbit coupling.", "The remaining notes are on the crystal's structure and ground state.", "Without spin–orbit coupling, a narrow gap in r²SCAN+rVV10 of a compound of Sb, Te, Hg or Tl can be too wide as well as too narrow.", "With spin–orbit coupling a gap in r²SCAN+rVV10 is usually too narrow, so it needn't be nearer the real one than the gap without."], "caution": "Some of these results are doubtful; see the notes after them.", "values": {"conductivity_W_per_m_K": 7.2, "conductivity_by_axis_W_per_m_K": {"a": 6.2, "b": 6.2, "c": 9.3}, "isotopically_pure_conductivity_W_per_m_K": 7.2, "conductivity_in_100_nm_grains_W_per_m_K": 4.6, "conductivity_by_axis_within_one_100_nm_grain_W_per_m_K": {"a": 4.0, "b": 4.0, "c": 5.8}, "frequency_below_which_heat_is_carried_in_100_nm_grains_cm-1": {"50%": 61, "90%": 109}, "percent_of_heat_by_the_lowest_three_branches_in_100_nm_grains": 41, "lattice_thermal_diffusivity_mm2_per_s": 5.5, "isochoric_heat_capacity_MJ_per_m3_K": 1.32, "heat_carriers": {"median_free_path_nm": 41, "median_speed_km_per_s": 2.1, "median_lifetime_ps": 16, "percent_of_heat_capacity_that_carries_half_the_heat": 3.5}, "frequency_below_which_heat_is_carried_cm-1": {"50%": 50, "90%": 97}, "percent_of_heat_by_frequency_cm-1": {"0 to 20": 10, "20 to 40": 25, "40 to 60": 26, "60 to 80": 19, "80 to 100": 10, "100 to 120": 4, "over 120": 5}, "percent_of_heat_by_branch": {"1": 17, "2": 22, "3": 8, "4": 20, "5": 6, "6": 7, "7 to 24": 19}, "modes_that_carry_the_most_heat": [{"branch": 4, "at": "q = (0, 0, 1/17)", "equivalent_wavevectors": 2, "frequency_cm-1": 23, "speed_km_per_s": 5.0, "lifetime_ps": 150, "percent_of_heat": 2.6}, {"branch": 2, "at": "q = (1/9, 0, 0)", "equivalent_wavevectors": 4, "frequency_cm-1": 12, "speed_km_per_s": 2.4, "lifetime_ps": 270, "percent_of_heat": 2.0}, {"branch": 4, "at": "q = (1/9, 0, 1/17)", "equivalent_wavevectors": 8, "frequency_cm-1": 31, "speed_km_per_s": 4.4, "lifetime_ps": 36, "percent_of_heat": 1.9}, {"branch": 1, "at": "q = (1/9, 0, 1/17)", "equivalent_wavevectors": 8, "frequency_cm-1": 15, "speed_km_per_s": 2.3, "lifetime_ps": 110, "percent_of_heat": 1.3}, {"branch": 2, "at": "q = (0, 0, 1/17)", "equivalent_wavevectors": 2, "frequency_cm-1": 11, "speed_km_per_s": 2.5, "lifetime_ps": 340, "percent_of_heat": 1.2}, {"branch": 1, "at": "q = (0, 0, 1/17)", "equivalent_wavevectors": 2, "frequency_cm-1": 11, "speed_km_per_s": 2.5, "lifetime_ps": 340, "percent_of_heat": 1.2}, {"branch": 2, "at": "q = (1/9, 1/9, 1/17)", "equivalent_wavevectors": 8, "frequency_cm-1": 20, "speed_km_per_s": 2.4, "lifetime_ps": 100, "percent_of_heat": 1.2}, {"branch": 4, "at": "q = (1/9, 1/9, 1/17)", "equivalent_wavevectors": 8, "frequency_cm-1": 37, "speed_km_per_s": 4.3, "lifetime_ps": 22, "percent_of_heat": 1.1}], "heat_capacity_weighted_anharmonic_linewidth_percent_of_frequency": 1.3, "cubic_forces_at_classical_thermal_displacements_percent_of_harmonic": 26, "four_phonon_percent_of_heat_carrying_phonons_scattering": 24, "tunnelling_percent_of_conductivity": 1}, "structure": {"cell": {"a": 7.489, "c": 4.374}, "sites": [["Al", "4f", 0.1721, 0.1721, 0], ["Sb", "4g", 0.1864, 0.8136, 0]], "relaxed_in": "r²SCAN+rVV10", "starting_structure": "a calculated one from the Alexandria database"}, "ground_state": {"method": "r²SCAN+rVV10", "program": "dft", "energy_above_hull_meV_per_atom": 84, "magnetic_order": "none"}, "notes_on_the_results": {"notes": ["The conductivity would be 38% higher without four-phonon scattering, and 7% lower in the relaxation-time approximation.", "Our own correction for the longest sound waves, which phono3py's mesh samples poorly, gives 7% of the conductivity.", "By the fitted force constants, the lowest optical mode at Γ is 6 cm⁻¹, moving the atoms mostly perpendicular to c, with 85% of its kinetic energy on Sb and 15% on Al; and the lowest mode of the waves that double the cell, at X, is 40 cm⁻¹, moving the atoms mostly along c, with 83% of its kinetic energy on Sb and 17% on Al. Under 40 cm⁻¹ the fit can be off by tens of cm⁻¹, and can hide a weak instability. A mode can be low because its atoms are heavy, so these shares needn't show which atom is held most loosely.", "In its harmonic spectrum, by frozen waves, a mode at Γ or on the zone's boundary is too soft, beside the calculation's noise, to be sure of its frequency or that it's real.", "The remaining notes are on the crystal's structure and ground state.", "The crystal lies 84 meV per atom above another structure of this formula, a measured one (COD 9008832) in space group F-43m."]}, "run_times": {"this_property": ["Drawing of randomly displaced supercells: 1 s on 4 vCPUs (AMD EPYC).", "r²SCAN+rVV10 single point, 82 runs: from 5 s (24 atoms, 12 k-points) to 15 s (40 atoms, 12 k-points) on 16 vCPUs, summing to 12 min.", "r²SCAN+rVV10 single point, 12 runs (24 atoms): from 14 s (8 k-points) to 17 s (2×2×2 k-mesh) on 4 vCPUs (AMD EPYC), summing to 3.1 min.", "r²SCAN DFPT permittivity and Born charges with their ground state (8 atoms, 90 k-points, 360-point k-mesh for the density and further k-points of its own for the field's response): 41 s on 16 vCPUs (AMD EPYC).", "phono3py and FourPhonon, phonon Boltzmann transport with three-phonon scattering and randomly sampled four-phonon processes, after a fit of force constants to given forces (8 atoms, 1,377 three-phonon q-points): 3.5 min on 16 vCPUs (AMD EPYC).", "Together these used 4.5 vCPU-hours."]}}